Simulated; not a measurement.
{"formula": "RbK3Na2I6", "space_group": "C2/m", "property": "electric field gradients and quadrupole couplings", "method": {"name": "r²SCAN+rVV10", "program": "dft", "known_error": "In our tests on 74 crystals, 83 quadrupole couplings of various elements lay typically 10% from the measured ones, and within 25% four times in five, though small ones can be far off."}, "notes": ["The gradients are for atoms at rest. Vzz is the tensor's principal value of largest size. A coupling is the size of eQVzz/h, for the isotope's tabulated quadrupole moment Q (Stone, IAEA, INDC(NDS)-0833, 2021). A site's number counts its element's sites in the structure's order.", "Spin–orbit coupling is left out, which can move the gradients at and beside I. In our tests it moved some heavy elements' by next to nothing, and Bi's in Bi₂Se₃ by over half.", "The remaining notes are on the crystal's structure and ground state.", "The gap of a halide in r²SCAN+rVV10 is typically 25 to 35% too narrow, by our tests.", "With spin–orbit coupling a gap in r²SCAN+rVV10 is usually too narrow, so it needn't be nearer the real one than the gap without."], "caution": "Some of these results are doubtful; see the notes after them.", "values": {"sites": {"Rb": {"Vzz_1e21_V_per_m2": -1.46, "asymmetry": 0.44, "isotope": "87Rb", "quadrupole_coupling_size_MHz": 4.7, "highest_NQR_line_MHz": 2.43}, "K1": {"Vzz_1e21_V_per_m2": 0.9, "asymmetry": 0.05, "isotope": "39K", "quadrupole_coupling_size_MHz": 1.31, "highest_NQR_line_MHz": 0.654}, "K2": {"Vzz_1e21_V_per_m2": 0.4, "asymmetry": 0.82, "isotope": "39K", "quadrupole_coupling_size_MHz": 0.579, "highest_NQR_line_MHz": 0.321}, "Na": {"Vzz_1e21_V_per_m2": 0.097, "asymmetry": 0.63, "isotope": "23Na", "quadrupole_coupling_size_MHz": 0.243, "highest_NQR_line_MHz": 0.129}, "I1": {"Vzz_1e21_V_per_m2": -5.03, "asymmetry": 0.12, "Vzz_axis": "along its bonds to K and Rb", "isotope": "127I", "quadrupole_coupling_size_MHz": 83.8, "highest_NQR_line_MHz": 25.0}, "I2": {"Vzz_1e21_V_per_m2": -1.31, "asymmetry": 0.44, "Vzz_axis": "at 33° to its shortest bond (to Na)", "isotope": "127I", "quadrupole_coupling_size_MHz": 21.8, "highest_NQR_line_MHz": 6.3}, "I3": {"Vzz_1e21_V_per_m2": 5.89, "asymmetry": 0.05, "Vzz_axis": "along its bonds to K and Na", "isotope": "127I", "quadrupole_coupling_size_MHz": 98.0, "highest_NQR_line_MHz": 29.4}}}, "structure": {"cell": {"a": 21.13, "b": 4.844, "c": 9.767, "beta": 103.3}, "sites": [["Rb", "2a", 0, 0, 0], ["K", "2c", 0, 0, 0.5], ["K", "4i", 0.3372, 0, 0.1688], ["Na", "4i", 0.3291, 0, 0.66], ["I", "4i", 0.1713, 0, 0.1038], ["I", "4i", 0.1714, 0, 0.5713], ["I", "4i", 0.4905, 0, 0.736]], "relaxed_in": "r²SCAN+rVV10", "starting_structure": "a calculated one from the Alexandria database"}, "ground_state": {"method": "r²SCAN+rVV10", "program": "dft", "energy_above_hull_meV_per_atom": 21, "magnetic_order": "none"}, "notes_on_the_results": {"notes": ["By Löwdin's projections, I1's p orbital along the axis of Vzz holds 1.92 electrons, and the two across it 1.91 each on average; I2's p orbital along the axis of Vzz holds 1.91 electrons, and the two across it 1.91 each on average; I3's p orbital along the axis of Vzz holds 1.91 electrons, and the two across it 1.92 each on average. These counts move charge from anions to cations, so they compare only between sites with like neighbours, and to about 0.03 electron. In our tests an imbalance of under 0.2 electron followed the gradient poorly.", "Where the asymmetry is near 1, Vzz's sign and axis say little."]}, "run_times": {"this_property": ["r²SCAN+rVV10 single point with electric field gradients (12 atoms, 96 k-points): 8 s on 16 vCPUs (AMD EPYC).", "r²SCAN+rVV10 single point (12 atoms, 96 k-points): 10 s on 16 vCPUs (AMD EPYC).", "Together these used 4.8 vCPU-minutes."]}}